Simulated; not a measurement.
{"formula": "Ag3IrCl2F6", "space_group": "C2/m", "property": "plasma frequency and Fermi velocity", "method": {"name": "r²SCAN", "program": "The DFT code and BoltzTraP2 26.3.1", "known_error": "In our tests on 28 metals, its plasma frequencies missed the measured ones by 13% in the median and were mostly too high, most of all in the magnets Fe and FeSn, at 1.7 and 2.6 times the measured."}, "notes": ["BoltzTraP2 interpolated the bands from 391 irreducible k-points. The sums over the Fermi surface are at 300 K, without spin–orbit coupling. The plasma frequency is Drude's, unscreened. All electrons are taken to have one mean free path λ, which isn't calculated. Correlations that make electrons heavier are left out.", "These are the figures of the magnetic order that is given, and can change much with that order.", "The remaining notes are on the crystal's structure and ground state.", "Without a U, r²SCAN can turn an insulating oxide or halide with moments into a metal.", "The magnetic orders were compared without spin–orbit coupling, which is strong on Ir, and can change which is lowest.", "r²SCAN can give a metal moments that are too large, or that the real one lacks, and can choose the wrong order."], "caution": "Some of these results are doubtful; see the notes after them.", "structure": {"cell": {"a": 13.126, "b": 6.729, "c": 4.565, "beta": 89.23}, "sites": [["Ag", "2a", 0, 0, 0], ["Ag", "4f", 0.25, 0.25, 0.5], ["Ir", "2d", 0, 0.5, 0.5], ["Cl", "4i", 0.1841, 0, 0.1578], ["F", "4i", 0.3827, 0, 0.7432], ["F", "8j", 0.067, 0.2911, 0.7141]], "relaxed_in": "r²SCAN", "starting_structure": "a calculated one from the Alexandria database"}, "values": {"plasma_frequency_eV": 0.25, "rms_fermi_velocity_1e5_m_per_s": 1.05, "resistivity_times_mean_free_path_1e-16_ohm_m2": null, "lowest_plasma_frequency_eV": 0.17, "highest_plasma_frequency_eV": 0.33, "resistivity_times_mean_free_path_along_best_axis_1e-16_ohm_m2": 701, "resistivity_times_mean_free_path_along_worst_axis_1e-16_ohm_m2": null}, "ground_state": {"method": "r²SCAN", "program": "dft", "energy_above_hull_meV_per_atom": 0, "magnetic_order": "antiferromagnetic"}, "notes_on_the_results": {"notes": ["The plasma frequency is 0.33 eV along [101], 0.22 along b and 0.17 at 20° from the normal to the ab plane, with a root mean square of 0.25. On their own k-mesh, these sums have 0.036 states per eV and atom at the Fermi level.", "The resistivity times λ is 701 × 10⁻¹⁶ Ω m² at 4° from [101], 1000 along b and 1700 at 23° from the normal to the ab plane, with a harmonic mean of 1000. A product of over 999 isn't given as a value, since it is only rough, and the k-mesh's noise can make it far too low.", "A plasma frequency under 0.2 eV may be mostly the k-mesh's noise.", "In this method it has few carriers, whose number rests on a slight overlap of the bands, so these figures are only rough.", "The remaining notes are on the crystal's structure and ground state.", "Spin–orbit coupling takes the ground state's density of states at the Fermi level from 0.07 to 0.30 per eV per atom."]}, "run_times": {"this_property": ["r²SCAN single point with band energies, 6 runs (24 atoms, 216 k-points, spin-polarised): from 1.8 min (bands at 56 k-points) to 3.5 min (bands at 320 k-points) on 16 vCPUs (Intel Xeon), summing to 17 min.", "BoltzTraP2, band interpolation and Boltzmann transport, 3 runs (24 atoms, 14 bands): from 3 s (150 irreducible k-points) to 5 s (391 irreducible k-points) on 4 vCPUs (AMD EPYC), summing to 12 s.", "Together these used 4.5 vCPU-hours."]}}